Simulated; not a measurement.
{"material": "amorphous Ti₀.₈Ga₀.₂O₁.₉ on GaN", "family": "amorphous insulators on GaN and silicon carbide", "design": {"channel": "GaN", "host": "Ti", "guest": "Ga", "share": 0.2, "nitrogen": 0}, "what": "one periodic stack of amorphous Ti₀.₈Ga₀.₂O₁.₉ and GaN(0001), with two interfaces", "formula": "Ga128Ti32H18N120O85", "method": "Quenched from the melt with the learned potential PET-MAD, and partly relaxed in r²SCAN with the channel's inner planes held. The barriers use this stack's line-up, HSE06 edges for the channel, and dielectric-dependent PBE0 edges for the vibrating glass. The channel is two mirrored halves, whose backs are capped with hydrogen and face each other across a gap.", "check_against_measurements": {"summary": "Barriers for holes were compared with 18 photoemission values from three groups, mostly of simple oxides on GaN. A change of insulator within one group's values was 0.63 eV off, against 1.03 eV for predicting no change, but among the metal oxides alone it was hardly better than predicting no change. Barriers for electrons failed the same check (1.6 eV off, no better than no change), and oxynitrides, the interface's own dipole and the other properties are unchecked.", "properties": {"barrier for holes": {"bar": "missed, with an error in a change of 0.63 eV, where 0.5 was allowed and predicting no change gives 1.03", "least_change_taken_as_resolved": "0.65 eV"}}, "failed": {"barrier for electrons": "an error in a change of 1.63 eV, against a bar of 0.50 and 1.60 for predicting no change"}}, "known_limit": "Against 12 measured cases on GaN and SiC, ten of this method's conduction edges were within about 0.8 eV, as often high as low. MgO's was about 3 eV too low, and that of an oxide of Al and Ti 1.5 eV too high. So a change in the barrier for electrons between insulators was no better than predicting none.", "caveats": ["By our own rule, a cell is partly crystallised if its cations' strongest Bragg peak is over half a perfect crystal's. Glassy ones have 0.15 to 0.4 of it, and some lie between.", "The hybrid's gaps of these glasses can miss those of real films by about 2 eV either way. Silica's is 9.9 eV against a measured 8.9 (Afanas'ev and Stesmans, 2000), and MgO's barriers on GaN are 2.3 eV for holes and 0.1 for electrons, against a measured 1.2 and 2.8 (Supardan and colleagues, 2019)."], "against_photoemission": "This very pair wasn't compared. In the check's TiO₂ on GaN, the insulator's conduction edge over the channel's valence edge is 0.53 eV above one group's measured value, and the barrier for holes is 0.34 eV above one group's measured value. This design may miss by another amount.", "quench_ps": 13.8, "partly_crystallised": false, "strongest_bragg_peak_of_the_cations": 0.251, "barriers_ev": {"electrons": 0.702, "holes": 0.979}, "r2scan_gap_at_one_k_point_ev": 2.4, "largest_force_left_ev_angstrom": 0.143, "structure_from_learned_potential": {"lattice_angstrom": [[9.567, 5.524, 0.0], [-9.567, 5.524, 0.0], [0.0, 0.0, 45.795]], "sites_fractional": [["Ga", 0.0006, 0.5005, 0.6107], ["Ga", 0.1655, 0.8369, 0.613], ["Ga", 0.9998, 0.9993, 0.6122], ["Ga", 0.1669, 0.3372, 0.6119], ["Ga", 0.3348, 0.6706, 0.6119], ["Ga", 0.3347, 0.1701, 0.6122], ["Ga", 0.497, 0.5019, 0.6121], ["Ga", 0.6677, 0.8375, 0.6125], ["Ga", 0.4957, 0.9985, 0.6137], ["Ga", 0.6658, 0.3373, 0.6144], ["Ga", 0.8337, 0.6668, 0.6134], ["Ga", 0.8378, 0.1693, 0.6125], ["N", 0.1673, 0.6704, 0.599], ["N", 0.3304, 0.0025, 0.5983], ["N", 0.1659, 0.1689, 0.5994], ["N", 0.3327, 0.5032, 0.5978], ["N", 0.5012, 0.8348, 0.5983], ["N", 0.502, 0.3377, 0.5983], ["N", 0.667, 0.6684, 0.5999], ["N", 0.8349, 0.0024, 0.598], ["N", 0.6673, 0.1692, 0.6011], ["N", 0.8322, 0.5003, 0.5988], ["N", 0.9984, 0.8322, 0.5984], ["N", 0.0007, 0.3341, 0.5973], ["Ga", 0.167, 0.6676, 0.556], ["Ga", 0.3329, 0.0002, 0.5561], ["Ga", 0.1666, 0.1669, 0.5563], ["Ga", 0.3333, 0.5005, 0.5556], ["Ga", 0.5004, 0.8337, 0.556], ["Ga", 0.5007, 0.3339, 0.556], ["Ga", 0.667, 0.667, 0.5565], ["Ga", 0.8337, 0.0004, 0.5559], ["Ga", 0.6667, 0.1672, 0.5571], ["Ga", 0.8325, 0.4998, 0.5562], ["Ga", 0.9999, 0.8329, 0.556], ["Ga", 0.0, 0.333, 0.5554], ["N", 0.0, 0.5, 0.542], ["N", 0.1667, 0.8333, 0.542], ["N", 0.0, 0.0, 0.542], ["N", 0.1667, 0.3333, 0.542], ["N", 0.3333, 0.6667, 0.542], ["N", 0.3333, 0.1667, 0.542], ["N", 0.5, 0.5, 0.542], ["N", 0.6667, 0.8333, 0.542], ["N", 0.5, 0.0, 0.542], ["N", 0.6667, 0.3333, 0.542], ["N", 0.8333, 0.6667, 0.542], ["N", 0.8333, 0.1667, 0.542], ["Ga", 0.0, 0.5, 0.4993], ["Ga", 0.1667, 0.8333, 0.4993], ["Ga", 0.0, 0.0, 0.4993], ["Ga", 0.1667, 0.3333, 0.4993], ["Ga", 0.3333, 0.6667, 0.4993], ["Ga", 0.3333, 0.1667, 0.4993], ["Ga", 0.5, 0.5, 0.4993], ["Ga", 0.6667, 0.8333, 0.4993], ["Ga", 0.5, 0.0, 0.4993], ["Ga", 0.6667, 0.3333, 0.4993], ["Ga", 0.8333, 0.6667, 0.4993], ["Ga", 0.8333, 0.1667, 0.4993], ["N", 0.1667, 0.6667, 0.4853], ["N", 0.3333, 1.0, 0.4853], ["N", 0.1667, 0.1667, 0.4853], ["N", 0.3333, 0.5, 0.4853], ["N", 0.5, 0.8333, 0.4853], ["N", 0.5, 0.3333, 0.4853], ["N", 0.6667, 0.6667, 0.4853], ["N", 0.8333, 1.0, 0.4853], ["N", 0.6667, 0.1667, 0.4853], ["N", 0.8333, 0.5, 0.4853], ["N", 0.0, 0.8333, 0.4853], ["N", 1.0, 0.3333, 0.4853], ["Ga", 0.1667, 0.6667, 0.4425], ["Ga", 0.3333, 1.0, 0.4425], ["Ga", 0.1667, 0.1667, 0.4425], ["Ga", 0.3333, 0.5, 0.4425], ["Ga", 0.5, 0.8333, 0.4425], ["Ga", 0.5, 0.3333, 0.4425], ["Ga", 0.6667, 0.6667, 0.4425], ["Ga", 0.8333, 1.0, 0.4425], ["Ga", 0.6667, 0.1667, 0.4425], ["Ga", 0.8333, 0.5, 0.4425], ["Ga", 0.0, 0.8333, 0.4425], ["Ga", 1.0, 0.3333, 0.4425], ["N", 0.0, 0.5, 0.4286], ["N", 0.1667, 0.8333, 0.4286], ["N", 0.0, 0.0, 0.4286], ["N", 0.1667, 0.3333, 0.4286], ["N", 0.3333, 0.6667, 0.4286], ["N", 0.3333, 0.1667, 0.4286], ["N", 0.5, 0.5, 0.4286], ["N", 0.6667, 0.8333, 0.4286], ["N", 0.5, 0.0, 0.4286], ["N", 0.6667, 0.3333, 0.4286], ["N", 0.8333, 0.6667, 0.4286], ["N", 0.8333, 0.1667, 0.4286], ["Ga", 0.0, 0.5, 0.3858], ["Ga", 0.1667, 0.8333, 0.3858], ["Ga", 0.0, 0.0, 0.3858], ["Ga", 0.1667, 0.3333, 0.3858], ["Ga", 0.3333, 0.6667, 0.3858], ["Ga", 0.3333, 0.1667, 0.3858], ["Ga", 0.5, 0.5, 0.3858], ["Ga", 0.6667, 0.8333, 0.3858], ["Ga", 0.5, 0.0, 0.3858], ["Ga", 0.6667, 0.3333, 0.3858], ["Ga", 0.8333, 0.6667, 0.3858], ["Ga", 0.8333, 0.1667, 0.3858], ["N", 0.1667, 0.6667, 0.3718], ["N", 0.3333, 1.0, 0.3718], ["N", 0.1667, 0.1667, 0.3718], ["N", 0.3333, 0.5, 0.3718], ["N", 0.5, 0.8333, 0.3718], ["N", 0.5, 0.3333, 0.3718], ["N", 0.6667, 0.6667, 0.3718], ["N", 0.8333, 1.0, 0.3718], ["N", 0.6667, 0.1667, 0.3718], ["N", 0.8333, 0.5, 0.3718], ["N", 0.0, 0.8333, 0.3718], ["N", 1.0, 0.3333, 0.3718], ["H", 0.3333, 1.0, 0.3496], ["H", 0.1667, 0.1667, 0.3496], ["H", 0.3333, 0.5, 0.3496], ["H", 0.5, 0.8333, 0.3496], ["H", 0.6667, 0.6667, 0.3496], ["H", 0.6667, 0.1667, 0.3496], ["H", 0.8333, 0.5, 0.3496], ["H", 0.0, 0.8333, 0.3496], ["H", 1.0, 0.3333, 0.3496], ["Ga", 0.9995, 0.5031, 0.0008], ["Ga", 0.169, 0.8341, 0.0004], ["Ga", 0.997, 0.9992, 0.9988], ["Ga", 0.1662, 0.3299, 0.0007], ["Ga", 0.3336, 0.664, 0.002], ["Ga", 0.3296, 0.163, 0.9995], ["Ga", 0.4977, 0.5002, 0.9995], ["Ga", 0.6656, 0.8325, 0.998], ["Ga", 0.4986, 0.9999, 0.0012], ["Ga", 0.6653, 0.3312, 0.0024], ["Ga", 0.8312, 0.6672, 0.0002], ["Ga", 0.8303, 0.1624, 0.9987], ["N", 0.1676, 0.6667, 0.0148], ["N", 0.3327, 0.9998, 0.0151], ["N", 0.1641, 0.1624, 0.0142], ["N", 0.3329, 0.4978, 0.015], ["N", 0.5006, 0.8321, 0.0138], ["N", 0.4964, 0.3327, 0.013], ["N", 0.6643, 0.6668, 0.0135], ["N", 0.8295, 0.9957, 0.014], ["N", 0.6666, 0.165, 0.0146], ["N", 0.8326, 0.5019, 0.015], ["N", 0.0, 0.8325, 0.0129], ["N", 0.9984, 0.3332, 0.0126], ["Ga", 0.1669, 0.6669, 0.057], ["Ga", 0.3334, 0.0001, 0.057], ["Ga", 0.1662, 0.1655, 0.0565], ["Ga", 0.3336, 0.4996, 0.0571], ["Ga", 0.501, 0.8334, 0.0565], ["Ga", 0.4989, 0.3333, 0.0563], ["Ga", 0.6663, 0.6672, 0.0563], ["Ga", 0.8326, 0.9991, 0.0562], ["Ga", 0.6672, 0.1661, 0.0568], ["Ga", 0.8337, 0.5009, 0.0571], ["Ga", 0.0002, 0.8336, 0.0561], ["Ga", 0.9995, 0.333, 0.0561], ["N", 0.0, 0.5, 0.0707], ["N", 0.1667, 0.8333, 0.0707], ["N", 0.0, 0.0, 0.0707], ["N", 0.1667, 0.3333, 0.0707], ["N", 0.3333, 0.6667, 0.0707], ["N", 0.3333, 0.1667, 0.0707], ["N", 0.5, 0.5, 0.0707], ["N", 0.6667, 0.8333, 0.0707], ["N", 0.5, 0.0, 0.0707], ["N", 0.6667, 0.3333, 0.0707], ["N", 0.8333, 0.6667, 0.0707], ["N", 0.8333, 0.1667, 0.0707], ["Ga", 0.0, 0.5, 0.1134], ["Ga", 0.1667, 0.8333, 0.1134], ["Ga", 0.0, 0.0, 0.1134], ["Ga", 0.1667, 0.3333, 0.1134], ["Ga", 0.3333, 0.6667, 0.1134], ["Ga", 0.3333, 0.1667, 0.1134], ["Ga", 0.5, 0.5, 0.1134], ["Ga", 0.6667, 0.8333, 0.1134], ["Ga", 0.5, 0.0, 0.1134], ["Ga", 0.6667, 0.3333, 0.1134], ["Ga", 0.8333, 0.6667, 0.1134], ["Ga", 0.8333, 0.1667, 0.1134], ["N", 0.1667, 0.6667, 0.1274], ["N", 0.3333, 1.0, 0.1274], ["N", 0.1667, 0.1667, 0.1274], ["N", 0.3333, 0.5, 0.1274], ["N", 0.5, 0.8333, 0.1274], ["N", 0.5, 0.3333, 0.1274], ["N", 0.6667, 0.6667, 0.1274], ["N", 0.8333, 1.0, 0.1274], ["N", 0.6667, 0.1667, 0.1274], ["N", 0.8333, 0.5, 0.1274], ["N", 0.0, 0.8333, 0.1274], ["N", 1.0, 0.3333, 0.1274], ["Ga", 0.1667, 0.6667, 0.1701], ["Ga", 0.3333, 1.0, 0.1701], ["Ga", 0.1667, 0.1667, 0.1701], ["Ga", 0.3333, 0.5, 0.1701], ["Ga", 0.5, 0.8333, 0.1701], ["Ga", 0.5, 0.3333, 0.1701], ["Ga", 0.6667, 0.6667, 0.1701], ["Ga", 0.8333, 1.0, 0.1701], ["Ga", 0.6667, 0.1667, 0.1701], ["Ga", 0.8333, 0.5, 0.1701], ["Ga", 0.0, 0.8333, 0.1701], ["Ga", 1.0, 0.3333, 0.1701], ["N", 0.0, 0.5, 0.1841], ["N", 0.1667, 0.8333, 0.1841], ["N", 0.0, 0.0, 0.1841], ["N", 0.1667, 0.3333, 0.1841], ["N", 0.3333, 0.6667, 0.1841], ["N", 0.3333, 0.1667, 0.1841], ["N", 0.5, 0.5, 0.1841], ["N", 0.6667, 0.8333, 0.1841], ["N", 0.5, 0.0, 0.1841], ["N", 0.6667, 0.3333, 0.1841], ["N", 0.8333, 0.6667, 0.1841], ["N", 0.8333, 0.1667, 0.1841], ["Ga", 0.0, 0.5, 0.2269], ["Ga", 0.1667, 0.8333, 0.2269], ["Ga", 0.0, 0.0, 0.2269], ["Ga", 0.1667, 0.3333, 0.2269], ["Ga", 0.3333, 0.6667, 0.2269], ["Ga", 0.3333, 0.1667, 0.2269], ["Ga", 0.5, 0.5, 0.2269], ["Ga", 0.6667, 0.8333, 0.2269], ["Ga", 0.5, 0.0, 0.2269], ["Ga", 0.6667, 0.3333, 0.2269], ["Ga", 0.8333, 0.6667, 0.2269], ["Ga", 0.8333, 0.1667, 0.2269], ["N", 0.1667, 0.6667, 0.2408], ["N", 0.3333, 1.0, 0.2408], ["N", 0.1667, 0.1667, 0.2408], ["N", 0.3333, 0.5, 0.2408], ["N", 0.5, 0.8333, 0.2408], ["N", 0.5, 0.3333, 0.2408], ["N", 0.6667, 0.6667, 0.2408], ["N", 0.8333, 1.0, 0.2408], ["N", 0.6667, 0.1667, 0.2408], ["N", 0.8333, 0.5, 0.2408], ["N", 0.0, 0.8333, 0.2408], ["N", 1.0, 0.3333, 0.2408], ["H", 0.3333, 1.0, 0.2631], ["H", 0.1667, 0.1667, 0.2631], ["H", 0.3333, 0.5, 0.2631], ["H", 0.5, 0.8333, 0.2631], ["H", 0.6667, 0.6667, 0.2631], ["H", 0.6667, 0.1667, 0.2631], ["H", 0.8333, 0.5, 0.2631], ["H", 0.0, 0.8333, 0.2631], ["H", 1.0, 0.3333, 0.2631], ["O", 0.6441, 0.5051, 0.6998], ["Ti", 0.9971, 0.3467, 0.6743], ["O", 0.2946, 0.6919, 0.8615], ["O", 0.7259, 0.4305, 0.757], ["O", 0.8915, 0.5285, 0.8601], ["O", 0.4687, 0.6004, 0.8377], ["Ga", 0.3173, 0.8341, 0.6707], ["O", 0.6114, 0.6859, 0.9], ["O", 0.5162, 0.1809, 0.7966], ["O", 0.5002, 0.1242, 0.9113], ["Ga", 0.7215, 0.4232, 0.881], ["Ti", 0.604, 0.0899, 0.8872], ["O", 0.8486, 0.4049, 0.9115], ["O", 0.2787, 0.0499, 0.8242], ["O", 0.6856, 0.6634, 0.7484], ["Ti", 0.0412, 0.9137, 0.8819], ["Ti", 0.326, 0.5185, 0.6729], ["O", 0.3219, 0.9865, 0.7617], ["Ga", 0.4329, 0.467, 0.8677], ["O", 0.1719, 0.3779, 0.652], ["Ti", 0.4757, 0.7982, 0.8425], ["O", 0.2286, 0.7129, 0.7034], ["O", 0.2535, 0.3191, 0.8559], ["O", 0.4607, 0.975, 0.6517], ["O", 0.1827, 0.7801, 0.8033], ["O", 0.9824, 0.4668, 0.6502], ["O", 0.8481, 0.6605, 0.654], ["O", 0.1019, 0.3442, 0.7604], ["O", 0.0415, 0.5719, 0.7549], ["O", 0.8889, 0.1751, 0.6525], ["Ti", 0.3491, 0.9683, 0.7997], ["O", 0.898, 0.6935, 0.8007], ["O", 0.657, 0.3707, 0.655], ["O", 0.0211, 0.531, 0.817], ["O", 0.5977, 0.1374, 0.743], ["O", 0.0198, 0.1929, 0.9128], ["O", 0.3619, 0.8227, 0.9191], ["Ti", 0.9776, 0.1974, 0.7815], ["O", 0.489, 0.9898, 0.9612], ["Ti", 0.6872, 0.2694, 0.7748], ["Ti", 0.1878, 0.6764, 0.9407], ["O", 0.8847, 0.8943, 0.7009], ["O", 0.7134, 0.2523, 0.8656], ["O", 0.2007, 0.8337, 0.9603], ["Ga", 0.7499, 0.8079, 0.8744], ["O", 0.6931, 0.8712, 0.6522], ["Ti", 0.0158, 0.8459, 0.6795], ["O", 0.7455, 0.3667, 0.8123], ["O", 0.6787, 0.0037, 0.9101], ["O", 0.6948, 0.5102, 0.9145], ["Ti", 0.0558, 0.5738, 0.7162], ["Ti", 0.2065, 0.1636, 0.8282], ["O", 0.959, 0.6664, 0.7017], ["Ti", 0.7266, 0.0514, 0.7397], ["Ti", 0.4048, 0.4989, 0.8001], ["Ti", 0.887, 0.3603, 0.8361], ["O", 0.1357, 0.9606, 0.7062], ["O", 0.89, 0.9069, 0.9035], ["Ti", 0.0329, 0.0444, 0.7243], ["O", 0.3212, 0.6419, 0.9613], ["Ga", 0.5559, 0.3423, 0.8196], ["O", 0.8854, 0.7709, 0.8587], ["O", 0.0791, 0.0721, 0.8621], ["Ti", 0.4215, 0.0718, 0.7283], ["Ti", 0.3429, 0.0121, 0.9363], ["O", 0.3649, 0.4004, 0.7012], ["Ti", 0.3005, 0.4719, 0.9382], ["Ti", 0.8901, 0.0519, 0.9342], ["Ti", 0.7511, 0.5882, 0.7758], ["Ti", 0.6484, 0.634, 0.9347], ["Ti", 0.7973, 0.5164, 0.6808], ["O", 0.3573, 0.2084, 0.6513], ["O", 0.3675, 0.4394, 0.9051], ["O", 0.8273, 0.1342, 0.9598], ["O", 0.4569, 0.9459, 0.8664], ["O", 0.1606, 0.4988, 0.9217], ["O", 0.3316, 0.672, 0.6532], ["O", 0.1553, 0.8326, 0.6542], ["O", 0.9858, 0.9705, 0.6522], ["O", 0.3128, 0.7027, 0.7591], ["O", 0.4582, 0.8845, 0.8108], ["Ga", 0.0954, 0.2517, 0.8779], ["O", 0.6484, 0.8169, 0.956], ["O", 0.1509, 0.455, 0.7023], ["O", 0.1983, 0.1755, 0.744], ["O", 0.2632, 0.5306, 0.8008], ["O", 0.4263, 0.9372, 0.7074], ["O", 0.4513, 0.2202, 0.7068], ["O", 0.3672, 0.3229, 0.8103], ["O", 0.0776, 0.1312, 0.8019], ["O", 0.102, 0.6744, 0.9047], ["O", 0.0175, 0.3638, 0.8669], ["O", 0.4959, 0.5264, 0.9581], ["Ti", 0.2132, 0.3333, 0.7312], ["O", 0.5617, 0.3998, 0.8588], ["Ti", 0.9887, 0.6814, 0.8325], ["O", 0.6039, 0.517, 0.7997], ["Ti", 0.1634, 0.6199, 0.7867], ["O", 0.8122, 0.2063, 0.7682], ["O", 0.2086, 0.3318, 0.9621], ["O", 0.0546, 0.1896, 0.7034], ["O", 0.4624, 0.6611, 0.7067], ["O", 0.5837, 0.8816, 0.7466], ["Ti", 0.4749, 0.3321, 0.6761], ["Ga", 0.0236, 0.4831, 0.895], ["Ga", 0.5462, 0.8918, 0.9379], ["O", 0.8987, 0.0447, 0.7533], ["O", 0.6575, 0.8733, 0.8524], ["O", 0.6945, 0.3453, 0.963], ["O", 0.3317, 0.1293, 0.9601], ["O", 0.1263, 0.8206, 0.8573], ["O", 0.2072, 0.9565, 0.9049], ["O", 0.7622, 0.06, 0.7022], ["Ti", 0.4122, 0.7779, 0.7282], ["O", 0.9175, 0.2394, 0.817], ["O", 0.0025, 0.553, 0.9612], ["Ti", 0.5343, 0.5599, 0.7253], ["O", 0.8005, 0.6496, 0.9594], ["Ti", 0.2668, 0.8138, 0.8811], ["Ti", 0.834, 0.9924, 0.6729], ["Ti", 0.817, 0.4873, 0.9433], ["O", 0.894, 0.4103, 0.6997], ["O", 0.9785, 0.9993, 0.9595], ["O", 0.4015, 0.4765, 0.755], ["O", 0.4617, 0.4972, 0.6524]]}, "structure_after_r2scan": {"lattice_angstrom": [[9.567, 5.524, 0.0], [-9.567, 5.524, 0.0], [0.0, 0.0, 45.795]], "sites_fractional": [["Ga", 0.0001, 0.4995, 0.6107], ["Ga", 0.1655, 0.8357, 0.6131], ["Ga", 1.0, 0.9979, 0.6122], ["Ga", 0.1663, 0.3361, 0.6117], ["Ga", 0.3348, 0.6692, 0.6121], ["Ga", 0.3343, 0.1688, 0.6121], ["Ga", 0.4967, 0.5006, 0.6122], ["Ga", 0.6675, 0.8365, 0.6127], ["Ga", 0.4951, 0.9972, 0.6135], ["Ga", 0.6654, 0.336, 0.6142], ["Ga", 0.8337, 0.6657, 0.6136], ["Ga", 0.8378, 0.1678, 0.6125], ["N", 0.1673, 0.6692, 0.599], ["N", 0.3301, 0.0014, 0.5982], ["N", 0.1656, 0.1681, 0.5993], ["N", 0.3324, 0.5022, 0.5978], ["N", 0.5013, 0.8335, 0.5983], ["N", 0.5017, 0.3367, 0.5983], ["N", 0.667, 0.6675, 0.6], ["N", 0.8349, 0.0012, 0.5981], ["N", 0.6672, 0.1679, 0.6011], ["N", 0.8319, 0.4995, 0.5988], ["N", 0.9984, 0.831, 0.5985], ["N", 0.0002, 0.3333, 0.5973], ["Ga", 0.1671, 0.6675, 0.5561], ["Ga", 0.3328, 0.0, 0.5561], ["Ga", 0.1665, 0.1668, 0.5563], ["Ga", 0.3333, 0.5005, 0.5556], ["Ga", 0.5004, 0.8335, 0.556], ["Ga", 0.5006, 0.3339, 0.556], ["Ga", 0.667, 0.667, 0.5566], ["Ga", 0.8336, 0.0002, 0.5559], ["Ga", 0.6666, 0.167, 0.5571], ["Ga", 0.8325, 0.4998, 0.5562], ["Ga", 0.9999, 0.8327, 0.5561], ["Ga", 1.0, 0.333, 0.5554], ["N", 0.0, 0.5, 0.542], ["N", 0.1667, 0.8333, 0.542], ["N", 0.0, 0.0, 0.542], ["N", 0.1667, 0.3333, 0.542], ["N", 0.3333, 0.6667, 0.542], ["N", 0.3333, 0.1667, 0.542], ["N", 0.5, 0.5, 0.542], ["N", 0.6667, 0.8333, 0.542], ["N", 0.5, 0.0, 0.542], ["N", 0.6667, 0.3333, 0.542], ["N", 0.8333, 0.6667, 0.542], ["N", 0.8333, 0.1667, 0.542], ["Ga", 0.0, 0.5, 0.4993], ["Ga", 0.1667, 0.8333, 0.4993], ["Ga", 0.0, 0.0, 0.4993], ["Ga", 0.1667, 0.3333, 0.4993], ["Ga", 0.3333, 0.6667, 0.4993], ["Ga", 0.3333, 0.1667, 0.4993], ["Ga", 0.5, 0.5, 0.4993], ["Ga", 0.6667, 0.8333, 0.4993], ["Ga", 0.5, 0.0, 0.4993], ["Ga", 0.6667, 0.3333, 0.4993], ["Ga", 0.8333, 0.6667, 0.4993], ["Ga", 0.8333, 0.1667, 0.4993], ["N", 0.1667, 0.6667, 0.4853], ["N", 0.3333, 1.0, 0.4853], ["N", 0.1667, 0.1667, 0.4853], ["N", 0.3333, 0.5, 0.4853], ["N", 0.5, 0.8333, 0.4853], ["N", 0.5, 0.3333, 0.4853], ["N", 0.6667, 0.6667, 0.4853], ["N", 0.8333, 1.0, 0.4853], ["N", 0.6667, 0.1667, 0.4853], ["N", 0.8333, 0.5, 0.4853], ["N", 0.0, 0.8333, 0.4853], ["N", 1.0, 0.3333, 0.4853], ["Ga", 0.1667, 0.6667, 0.4425], ["Ga", 0.3333, 1.0, 0.4425], ["Ga", 0.1667, 0.1667, 0.4425], ["Ga", 0.3333, 0.5, 0.4425], ["Ga", 0.5, 0.8333, 0.4425], ["Ga", 0.5, 0.3333, 0.4425], ["Ga", 0.6667, 0.6667, 0.4425], ["Ga", 0.8333, 1.0, 0.4425], ["Ga", 0.6667, 0.1667, 0.4425], ["Ga", 0.8333, 0.5, 0.4425], ["Ga", 0.0, 0.8333, 0.4425], ["Ga", 1.0, 0.3333, 0.4425], ["N", 0.0, 0.5, 0.4286], ["N", 0.1667, 0.8333, 0.4286], ["N", 0.0, 0.0, 0.4286], ["N", 0.1667, 0.3333, 0.4286], ["N", 0.3333, 0.6667, 0.4286], ["N", 0.3333, 0.1667, 0.4286], ["N", 0.5, 0.5, 0.4286], ["N", 0.6667, 0.8333, 0.4286], ["N", 0.5, 0.0, 0.4286], ["N", 0.6667, 0.3333, 0.4286], ["N", 0.8333, 0.6667, 0.4286], ["N", 0.8333, 0.1667, 0.4286], ["Ga", 0.0, 0.5, 0.3858], ["Ga", 0.1667, 0.8333, 0.3858], ["Ga", 0.0, 0.0, 0.3858], ["Ga", 0.1667, 0.3333, 0.3858], ["Ga", 0.3333, 0.6667, 0.3858], ["Ga", 0.3333, 0.1667, 0.3858], ["Ga", 0.5, 0.5, 0.3858], ["Ga", 0.6667, 0.8333, 0.3858], ["Ga", 0.5, 0.0, 0.3858], ["Ga", 0.6667, 0.3333, 0.3858], ["Ga", 0.8333, 0.6667, 0.3858], ["Ga", 0.8333, 0.1667, 0.3858], ["N", 0.1667, 0.6667, 0.3718], ["N", 0.3333, 1.0, 0.3718], ["N", 0.1667, 0.1667, 0.3718], ["N", 0.3333, 0.5, 0.3718], ["N", 0.5, 0.8333, 0.3718], ["N", 0.5, 0.3333, 0.3718], ["N", 0.6667, 0.6667, 0.3718], ["N", 0.8333, 1.0, 0.3718], ["N", 0.6667, 0.1667, 0.3718], ["N", 0.8333, 0.5, 0.3718], ["N", 0.0, 0.8333, 0.3718], ["N", 1.0, 0.3333, 0.3718], ["H", 0.3333, 1.0, 0.3496], ["H", 0.1667, 0.1667, 0.3496], ["H", 0.3333, 0.5, 0.3496], ["H", 0.5, 0.8333, 0.3496], ["H", 0.6667, 0.6667, 0.3496], ["H", 0.6667, 0.1667, 0.3496], ["H", 0.8333, 0.5, 0.3496], ["H", 0.0, 0.8333, 0.3496], ["H", 1.0, 0.3333, 0.3496], ["Ga", 0.0008, 0.5035, 0.0006], ["Ga", 0.1706, 0.834, 0.0001], ["Ga", 0.9983, 0.9999, 0.9989], ["Ga", 0.1689, 0.3299, 0.0005], ["Ga", 0.3352, 0.6641, 0.0021], ["Ga", 0.3311, 0.163, 0.9992], ["Ga", 0.4998, 0.5011, 1.0], ["Ga", 0.6674, 0.8333, 0.9982], ["Ga", 0.4998, 0.9996, 0.0009], ["Ga", 0.6666, 0.3314, 0.0023], ["Ga", 0.8322, 0.6675, 0.0002], ["Ga", 0.8324, 0.1631, 0.9987], ["N", 0.169, 0.6669, 0.0146], ["N", 0.3342, 0.9997, 0.0148], ["N", 0.1659, 0.1624, 0.0141], ["N", 0.3343, 0.498, 0.015], ["N", 0.502, 0.8325, 0.0138], ["N", 0.4977, 0.3327, 0.013], ["N", 0.6663, 0.6676, 0.0137], ["N", 0.8314, 0.9968, 0.0141], ["N", 0.6678, 0.165, 0.0143], ["N", 0.8341, 0.5021, 0.0149], ["N", 0.0017, 0.8329, 0.0126], ["N", 0.001, 0.334, 0.0123], ["Ga", 0.167, 0.667, 0.0569], ["Ga", 0.3335, 0.0001, 0.0568], ["Ga", 0.1665, 0.1655, 0.0565], ["Ga", 0.3335, 0.4995, 0.0571], ["Ga", 0.5011, 0.8336, 0.0565], ["Ga", 0.4989, 0.3331, 0.0563], ["Ga", 0.6666, 0.6674, 0.0564], ["Ga", 0.8329, 0.9992, 0.0563], ["Ga", 0.6672, 0.166, 0.0568], ["Ga", 0.8339, 0.501, 0.0571], ["Ga", 0.0004, 0.8337, 0.056], ["Ga", 0.9999, 0.3332, 0.0559], ["N", 0.0, 0.5, 0.0707], ["N", 0.1667, 0.8333, 0.0707], ["N", 0.0, 0.0, 0.0707], ["N", 0.1667, 0.3333, 0.0707], ["N", 0.3333, 0.6667, 0.0707], ["N", 0.3333, 0.1667, 0.0707], ["N", 0.5, 0.5, 0.0707], ["N", 0.6667, 0.8333, 0.0707], ["N", 0.5, 0.0, 0.0707], ["N", 0.6667, 0.3333, 0.0707], ["N", 0.8333, 0.6667, 0.0707], ["N", 0.8333, 0.1667, 0.0707], ["Ga", 0.0, 0.5, 0.1134], ["Ga", 0.1667, 0.8333, 0.1134], ["Ga", 0.0, 0.0, 0.1134], ["Ga", 0.1667, 0.3333, 0.1134], ["Ga", 0.3333, 0.6667, 0.1134], ["Ga", 0.3333, 0.1667, 0.1134], ["Ga", 0.5, 0.5, 0.1134], ["Ga", 0.6667, 0.8333, 0.1134], ["Ga", 0.5, 0.0, 0.1134], ["Ga", 0.6667, 0.3333, 0.1134], ["Ga", 0.8333, 0.6667, 0.1134], ["Ga", 0.8333, 0.1667, 0.1134], ["N", 0.1667, 0.6667, 0.1274], ["N", 0.3333, 1.0, 0.1274], ["N", 0.1667, 0.1667, 0.1274], ["N", 0.3333, 0.5, 0.1274], ["N", 0.5, 0.8333, 0.1274], ["N", 0.5, 0.3333, 0.1274], ["N", 0.6667, 0.6667, 0.1274], ["N", 0.8333, 1.0, 0.1274], ["N", 0.6667, 0.1667, 0.1274], ["N", 0.8333, 0.5, 0.1274], ["N", 0.0, 0.8333, 0.1274], ["N", 1.0, 0.3333, 0.1274], ["Ga", 0.1667, 0.6667, 0.1701], ["Ga", 0.3333, 1.0, 0.1701], ["Ga", 0.1667, 0.1667, 0.1701], ["Ga", 0.3333, 0.5, 0.1701], ["Ga", 0.5, 0.8333, 0.1701], ["Ga", 0.5, 0.3333, 0.1701], ["Ga", 0.6667, 0.6667, 0.1701], ["Ga", 0.8333, 1.0, 0.1701], ["Ga", 0.6667, 0.1667, 0.1701], ["Ga", 0.8333, 0.5, 0.1701], ["Ga", 0.0, 0.8333, 0.1701], ["Ga", 1.0, 0.3333, 0.1701], ["N", 0.0, 0.5, 0.1841], ["N", 0.1667, 0.8333, 0.1841], ["N", 0.0, 0.0, 0.1841], ["N", 0.1667, 0.3333, 0.1841], ["N", 0.3333, 0.6667, 0.1841], ["N", 0.3333, 0.1667, 0.1841], ["N", 0.5, 0.5, 0.1841], ["N", 0.6667, 0.8333, 0.1841], ["N", 0.5, 0.0, 0.1841], ["N", 0.6667, 0.3333, 0.1841], ["N", 0.8333, 0.6667, 0.1841], ["N", 0.8333, 0.1667, 0.1841], ["Ga", 0.0, 0.5, 0.2269], ["Ga", 0.1667, 0.8333, 0.2269], ["Ga", 0.0, 0.0, 0.2269], ["Ga", 0.1667, 0.3333, 0.2269], ["Ga", 0.3333, 0.6667, 0.2269], ["Ga", 0.3333, 0.1667, 0.2269], ["Ga", 0.5, 0.5, 0.2269], ["Ga", 0.6667, 0.8333, 0.2269], ["Ga", 0.5, 0.0, 0.2269], ["Ga", 0.6667, 0.3333, 0.2269], ["Ga", 0.8333, 0.6667, 0.2269], ["Ga", 0.8333, 0.1667, 0.2269], ["N", 0.1667, 0.6667, 0.2408], ["N", 0.3333, 1.0, 0.2408], ["N", 0.1667, 0.1667, 0.2408], ["N", 0.3333, 0.5, 0.2408], ["N", 0.5, 0.8333, 0.2408], ["N", 0.5, 0.3333, 0.2408], ["N", 0.6667, 0.6667, 0.2408], ["N", 0.8333, 1.0, 0.2408], ["N", 0.6667, 0.1667, 0.2408], ["N", 0.8333, 0.5, 0.2408], ["N", 0.0, 0.8333, 0.2408], ["N", 1.0, 0.3333, 0.2408], ["H", 0.3333, 1.0, 0.2631], ["H", 0.1667, 0.1667, 0.2631], ["H", 0.3333, 0.5, 0.2631], ["H", 0.5, 0.8333, 0.2631], ["H", 0.6667, 0.6667, 0.2631], ["H", 0.6667, 0.1667, 0.2631], ["H", 0.8333, 0.5, 0.2631], ["H", 0.0, 0.8333, 0.2631], ["H", 1.0, 0.3333, 0.2631], ["O", 0.6437, 0.4996, 0.6995], ["Ti", 0.9963, 0.345, 0.6737], ["O", 0.3011, 0.6886, 0.8597], ["O", 0.7334, 0.4277, 0.7565], ["O", 0.8721, 0.5224, 0.8589], ["O", 0.4731, 0.5971, 0.8371], ["Ga", 0.3162, 0.83, 0.6707], ["O", 0.6192, 0.699, 0.9015], ["O", 0.5193, 0.182, 0.7949], ["O", 0.4986, 0.1199, 0.911], ["Ga", 0.7129, 0.4115, 0.8815], ["Ti", 0.6033, 0.0857, 0.8872], ["O", 0.8454, 0.4019, 0.9114], ["O", 0.2852, 0.0484, 0.8242], ["O", 0.6847, 0.6575, 0.748], ["Ti", 0.0486, 0.9136, 0.8822], ["Ti", 0.3245, 0.5132, 0.673], ["O", 0.3308, 0.9871, 0.7602], ["Ga", 0.4307, 0.4607, 0.8666], ["O", 0.1695, 0.3738, 0.6518], ["Ti", 0.4833, 0.8027, 0.8417], ["O", 0.2274, 0.71, 0.7035], ["O", 0.2516, 0.3173, 0.8558], ["O", 0.4581, 0.9696, 0.6513], ["O", 0.2013, 0.7863, 0.8], ["O", 0.9808, 0.4665, 0.6503], ["O", 0.8488, 0.658, 0.6541], ["O", 0.1025, 0.3362, 0.7598], ["O", 0.0407, 0.5649, 0.7553], ["O", 0.889, 0.1727, 0.6523], ["Ti", 0.3559, 0.9682, 0.7986], ["O", 0.8987, 0.6903, 0.7999], ["O", 0.6562, 0.3674, 0.6547], ["O", 0.0275, 0.5416, 0.8188], ["O", 0.6082, 0.1355, 0.7417], ["O", 0.0145, 0.192, 0.9121], ["O", 0.3628, 0.8174, 0.9186], ["Ti", 0.9816, 0.1916, 0.7817], ["O", 0.4891, 0.9857, 0.9609], ["Ti", 0.6917, 0.2645, 0.7743], ["Ti", 0.1943, 0.6755, 0.9403], ["O", 0.885, 0.8883, 0.7006], ["O", 0.7095, 0.2455, 0.8659], ["O", 0.203, 0.8303, 0.96], ["Ga", 0.7551, 0.8143, 0.8752], ["O", 0.6931, 0.8683, 0.6525], ["Ti", 0.0123, 0.838, 0.6795], ["O", 0.7497, 0.3578, 0.8119], ["O", 0.6804, 0.0011, 0.9101], ["O", 0.695, 0.5096, 0.9143], ["Ti", 0.0572, 0.5686, 0.7165], ["Ti", 0.2107, 0.1602, 0.8278], ["O", 0.9576, 0.6602, 0.7017], ["Ti", 0.7313, 0.0442, 0.74], ["Ti", 0.4062, 0.4959, 0.8], ["Ti", 0.8986, 0.3694, 0.8352], ["O", 0.1342, 0.9514, 0.7062], ["O", 0.8993, 0.909, 0.9034], ["Ti", 0.0363, 0.0365, 0.7244], ["O", 0.3261, 0.6414, 0.9613], ["Ga", 0.5593, 0.3379, 0.8191], ["O", 0.8847, 0.7715, 0.8582], ["O", 0.0843, 0.0707, 0.8622], ["Ti", 0.4316, 0.07, 0.7274], ["Ti", 0.3443, 0.0084, 0.9365], ["O", 0.3642, 0.3944, 0.7008], ["Ti", 0.3099, 0.4708, 0.9389], ["Ti", 0.8891, 0.051, 0.9345], ["Ti", 0.753, 0.5834, 0.7749], ["Ti", 0.6507, 0.6326, 0.9347], ["Ti", 0.7977, 0.5115, 0.6809], ["O", 0.3559, 0.2029, 0.6513], ["O", 0.3809, 0.4484, 0.9052], ["O", 0.8292, 0.1365, 0.9597], ["O", 0.4563, 0.9411, 0.866], ["O", 0.1631, 0.4912, 0.9239], ["O", 0.331, 0.6669, 0.6533], ["O", 0.1541, 0.8287, 0.6542], ["O", 0.9862, 0.9684, 0.6521], ["O", 0.3142, 0.6922, 0.7585], ["O", 0.4723, 0.8913, 0.81], ["Ga", 0.0911, 0.2446, 0.8769], ["O", 0.6535, 0.8193, 0.9566], ["O", 0.1486, 0.4503, 0.7019], ["O", 0.2017, 0.167, 0.7446], ["O", 0.2627, 0.5236, 0.8007], ["O", 0.431, 0.9318, 0.7066], ["O", 0.4524, 0.2162, 0.7063], ["O", 0.3676, 0.3194, 0.8101], ["O", 0.0787, 0.1205, 0.8019], ["O", 0.1057, 0.6626, 0.9039], ["O", 0.0171, 0.3622, 0.8677], ["O", 0.4993, 0.5274, 0.9589], ["Ti", 0.2153, 0.3226, 0.7312], ["O", 0.5565, 0.39, 0.8584], ["Ti", 0.9685, 0.678, 0.8351], ["O", 0.6063, 0.509, 0.7992], ["Ti", 0.1663, 0.6181, 0.7867], ["O", 0.8088, 0.1889, 0.7704], ["O", 0.2164, 0.3279, 0.9622], ["O", 0.0628, 0.1833, 0.7037], ["O", 0.4597, 0.6535, 0.7061], ["O", 0.5859, 0.8737, 0.7459], ["Ti", 0.4752, 0.3279, 0.6755], ["Ga", 0.023, 0.4652, 0.8987], ["Ga", 0.5486, 0.8881, 0.9379], ["O", 0.9017, 0.0382, 0.753], ["O", 0.6648, 0.8764, 0.8518], ["O", 0.6944, 0.3458, 0.963], ["O", 0.3328, 0.1261, 0.9599], ["O", 0.1251, 0.8129, 0.8571], ["O", 0.2067, 0.9501, 0.905], ["O", 0.7716, 0.061, 0.7025], ["Ti", 0.4139, 0.7725, 0.7279], ["O", 0.9397, 0.2543, 0.8166], ["O", 0.0028, 0.551, 0.9608], ["Ti", 0.5331, 0.5534, 0.7251], ["O", 0.8025, 0.649, 0.9594], ["Ti", 0.267, 0.8038, 0.8798], ["Ti", 0.8366, 0.9891, 0.6727], ["Ti", 0.8184, 0.4879, 0.9437], ["O", 0.893, 0.4061, 0.6997], ["O", 0.9802, 0.0008, 0.9595], ["O", 0.4027, 0.4682, 0.7548], ["O", 0.46, 0.4919, 0.6524]]}, "definitions": "The barrier for holes is the channel's valence edge less the insulator's, and that for electrons is the insulator's conduction edge less the channel's. By our own rule, the glass's valence edge passes over one filled level for every 20 anions, which in oxides usually puts it 0.2 to 0.7 eV under the highest, and with nitrogen can put it further. Its conduction edge passes over up to as many empty levels that are spread over fewer than ten atoms.", "run_times": ["r²SCAN and HSE06 on the channel's crystal (4 atoms): 11 s on 16 vCPUs (Intel Xeon).", "melt, quench and vibrations of the glass with PET-MAD, 6 runs (116 atoms): 2,723 to 2,980 s each on 4 vCPUs (AMD EPYC).", "r²SCAN relaxation of the glass in the DFT code, 6 runs (116 atoms): 163 to 1,344 s each on 16 vCPUs (AMD EPYC).", "levels of the glass in the DFT code, once with HSE06 and twice with dielectric-dependent PBE0, 6 runs (116 atoms): 419 to 991 s each on 16 vCPUs (AMD EPYC, Intel Xeon).", "melt and quench of the insulator on the channel with PET-MAD, 10 runs (293 atoms): 1,425 to 4,630 s each on 16 vCPUs (AMD EPYC).", "r²SCAN relaxation of the stack in the DFT code, 10 runs (383 atoms): 348 to 1,400 s each on 16 vCPUs (AMD EPYC, Intel Xeon)."]}